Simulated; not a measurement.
{"formula": "Pd4Pt3Au2", "space_group": "C2/m", "property": "magnetic ground state among collinear orders", "method": {"name": "r²SCAN", "program": "dft", "known_error": "On metals with no moment on V to Ni or in an f shell in our tests, it told rightly whether a magnet has a net moment or is an antiferromagnet in 4 of 7, gave moments to 7 of 18 that have no magnetic order, and made weak magnets' moments several times too large. Its competing phases and elements may have used any of our builds. Put on one zero, their energies agreed within 0.13 meV per atom in nine of ten, but about one magnetic run in fifty ended in another state."}, "notes": ["The moments are spins alone, and a site's is that within a sphere whose radius is about 0.4 of its atom's shortest bond.", "A label such as Pd1 counts that element's sites, in the structure's order.", "The values with spin–orbit coupling rest on a further run, with no atom moved and the spins started along c. All the others leave it out."], "caution": "Some of these results are doubtful; see the notes after them.", "values": {"magnetic_order": "ferromagnetic", "kind_of_order_is_decided_in_this_method": false, "net_moment_μB_per_formula_unit": 2.04, "magnetisation_T": 0.17, "site_moments_μB": {"Pd1": 0.29, "Pd2": 0.31, "Pt1": 0.26, "Pt2": 0.3}, "spin_polarisation_at_fermi_level_percent": -39, "with_spin_orbit": {"sizes_of_spin_moments_μB": {"Pd": 0.0, "Pt": 0.0}, "net_spin_moment_μB_per_formula_unit": 0.0}, "without_it_on_the_same_k_points": {"sizes_of_spin_moments_μB": {"Pd": 0.29, "Pt": 0.28}, "net_spin_moment_μB_per_formula_unit": 2.0}, "list_of_orders": [{"order": "parallel spins", "energy_meV_per_magnetic_atom": 0}, {"order": "no moments", "energy_meV_per_magnetic_atom": 2.4}]}, "structure": {"cell": {"a": 14.55, "b": 2.776, "c": 7.697, "beta": 114.93}, "sites": [["Pd", "4i", 0.1859, 0, 0.3341], ["Pd", "4i", 0.4806, 0, 0.669], ["Pt", "2a", 0, 0, 0], ["Pt", "4i", 0.1458, 0, 0.6567], ["Au", "4i", 0.3343, 0, 0.0013]], "relaxed_in": "r²SCAN", "starting_structure": "a calculated one from the Alexandria database"}, "ground_state": {"method": "r²SCAN", "program": "dft", "energy_above_hull_meV_per_atom": 103}, "notes_on_the_results": {"notes": ["By their coarse meshes of k-points, the list's energies can be several meV off.", "The polarisation is averaged over about 0.1 eV, and is negative since it favours the minority spin.", "The magnetic order is undecided, since the lowest states are too close to rank with confidence. One of them has no moments, and the values are for another. DFT often gives a metal weak moments that the real one lacks, so this one's may not be real.", "This is the lowest state found from ten collinear starts. The list's distances and energies, per Pd or Pt atom, are from rougher runs with fewer k-points, on the structure relaxed from parallel spins. With the two compared states relaxed and with the full k-points, the best other state lies 2.4 meV per Pd or Pt atom higher.", "Its states at the Fermi level have no value with spin–orbit coupling, since the ground state and the further runs with it and without it don't all have the same net moment, which may or may not be the coupling's doing.", "The moments vanish in a run with spin–orbit coupling, so the magnetic order that is given may exist only without it."]}}